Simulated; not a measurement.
{"series": "Ions by the loss of OMe from Si(OH)ₙ(OMe)2, in the gas", "what_changes": "the number of OH ligands, n", "about": "These values are gathered from the members' own records, and the series may have further members that aren't given here. A pair of members is compared in the methods that have both. The methods disagree on it if two put it in opposite orders, each by more than any stated margin, and it's otherwise too close to tell if one is within that margin. Signs are counted likewise. A percentage is null where the mean size is within the margin. Agreement between methods doesn't show that they're right.", "quantities": [{"quantity": "the threshold at 0 K of dissociative attachment, with the electron on what is lost, in eV", "methods_and_checks": ["A threshold is the least energy that an electron has to bring for the parts at rest, with no barrier or resonance calculated, and a negative one means that the step gives out energy. Single points in PySCF, in a triple-zeta basis with diffuse functions (quadruple zeta for CCSD(T)), on ωB97X-D3(BJ) structures, with a shared spin–orbit shift and, unless the value is vertical, zero-point energy. A member may never have been made. Each ion has the lowest form that any start reached. Other isomers weren't searched for, and may lie lower. Thresholds of attachment aren't checked against measurements."], "members": [{"member": "e⁻ + Si(OMe)2 → Si(OMe) + OCH3⁻", "ωB97M-V": 3.34, "PBE0-D3(BJ)": 3.16, "r²SCAN-D4": 3.14, "B2GP-PLYP-D3(BJ)": 3.27, "CCSD(T)": 3.29}, {"member": "e⁻ + Si(OH)(OMe)2 → Si(OH)(OMe) + OCH3⁻", "ωB97M-V": 1.15, "PBE0-D3(BJ)": 1.41, "r²SCAN-D4": 1.52, "B2GP-PLYP-D3(BJ)": 1.36, "CCSD(T)": 1.31}, {"member": "e⁻ + Si(OH)2(OMe)2 → Si(OH)2(OMe) + OCH3⁻", "ωB97M-V": 3.87, "PBE0-D3(BJ)": 3.63, "r²SCAN-D4": 3.56, "B2GP-PLYP-D3(BJ)": 3.8, "CCSD(T)": 3.87}], "agreement": {"margin": 0.05, "all methods": {"on_each_member's_sign": {"agree": 3, "disagree": 0}, "on_each_pair's_order": {"agree": 3, "disagree": 0}}, "PBE0-D3(BJ) against ωB97M-V": {"on_each_member's_sign": {"agree": 3, "disagree": 0}, "on_each_pair's_order": {"agree": 3, "disagree": 0}, "mean_difference": -0.0533, "mean_absolute_difference_as_percent_of_the_mean_size": 8.1, "mean_absolute_difference_in_changes_between_members_as_percent_of_their_mean_size": 18.4}, "r²SCAN-D4 against ωB97M-V": {"on_each_member's_sign": {"agree": 3, "disagree": 0}, "on_each_pair's_order": {"agree": 3, "disagree": 0}, "mean_difference": -0.0467, "mean_absolute_difference_as_percent_of_the_mean_size": 10.5, "mean_absolute_difference_in_changes_between_members_as_percent_of_their_mean_size": 25.0}, "B2GP-PLYP-D3(BJ) against ωB97M-V": {"on_each_member's_sign": {"agree": 3, "disagree": 0}, "on_each_pair's_order": {"agree": 3, "disagree": 0}, "mean_difference": 0.0233, "mean_absolute_difference_as_percent_of_the_mean_size": 4.2, "mean_absolute_difference_in_changes_between_members_as_percent_of_their_mean_size": 10.3}, "CCSD(T) against ωB97M-V": {"on_each_member's_sign": {"agree": 3, "disagree": 0}, "on_each_pair's_order": {"agree": 3, "disagree": 0}, "mean_difference": 0.0367, "mean_absolute_difference_as_percent_of_the_mean_size": 2.5, "mean_absolute_difference_in_changes_between_members_as_percent_of_their_mean_size": 7.7}}}, {"quantity": "the threshold at 0 K of dissociative ionisation, in eV", "methods_and_checks": ["A threshold is the least energy that an electron has to bring for the parts at rest, with no barrier or resonance calculated, and a negative one means that the step gives out energy. Single points in PySCF, in a triple-zeta basis with diffuse functions (quadruple zeta for CCSD(T)), on ωB97X-D3(BJ) structures, with a shared spin–orbit shift and, unless the value is vertical, zero-point energy. A member may never have been made. Each ion has the lowest form that any start reached. Other isomers weren't searched for, and may lie lower. The check that follows covers only the members that are marked as within it. On 16 measured thresholds of dissociative ionisation (of halomethanes, three hydrides and three carbonyls), ωB97M-V is off by a mean of 0.25 eV (2.1%), which passes the limit of 3% that was set beforehand, as do its trends."], "members": [{"member": "e⁻ + Si(OMe)2 → Si(OMe)⁺ + OCH3 + 2 e⁻", "ωB97M-V": 10.83, "PBE0-D3(BJ)": 10.89, "r²SCAN-D4": 10.9, "B2GP-PLYP-D3(BJ)": 10.92, "CCSD(T)": 11.04}, {"member": "e⁻ + Si(OH)2(OMe)2 → Si(OH)2(OMe)⁺ + OCH3 + 2 e⁻", "ωB97M-V": 11.69, "PBE0-D3(BJ)": 11.57, "r²SCAN-D4": 11.56, "B2GP-PLYP-D3(BJ)": 11.71, "CCSD(T)": 11.86}], "agreement": {"margin": 0.05, "all methods": {"on_each_member's_sign": {"agree": 2, "disagree": 0}, "on_each_pair's_order": {"agree": 1, "disagree": 0}}, "PBE0-D3(BJ) against ωB97M-V": {"on_each_member's_sign": {"agree": 2, "disagree": 0}, "on_each_pair's_order": {"agree": 1, "disagree": 0}, "mean_difference": -0.03, "mean_absolute_difference_as_percent_of_the_mean_size": 0.8, "mean_absolute_difference_in_changes_between_members_as_percent_of_their_mean_size": 20.9}, "r²SCAN-D4 against ωB97M-V": {"on_each_member's_sign": {"agree": 2, "disagree": 0}, "on_each_pair's_order": {"agree": 1, "disagree": 0}, "mean_difference": -0.03, "mean_absolute_difference_as_percent_of_the_mean_size": 0.9, "mean_absolute_difference_in_changes_between_members_as_percent_of_their_mean_size": 23.3}, "B2GP-PLYP-D3(BJ) against ωB97M-V": {"on_each_member's_sign": {"agree": 2, "disagree": 0}, "on_each_pair's_order": {"agree": 1, "disagree": 0}, "mean_difference": 0.055, "mean_absolute_difference_as_percent_of_the_mean_size": 0.5, "mean_absolute_difference_in_changes_between_members_as_percent_of_their_mean_size": 8.1}, "CCSD(T) against ωB97M-V": {"on_each_member's_sign": {"agree": 2, "disagree": 0}, "on_each_pair's_order": {"agree": 1, "disagree": 0}, "mean_difference": 0.19, "mean_absolute_difference_as_percent_of_the_mean_size": 1.7, "mean_absolute_difference_in_changes_between_members_as_percent_of_their_mean_size": 4.7}}}, {"quantity": "the threshold at 0 K of dissociative attachment, with the electron on what remains, in eV", "methods_and_checks": ["A threshold is the least energy that an electron has to bring for the parts at rest, with no barrier or resonance calculated, and a negative one means that the step gives out energy. Single points in PySCF, in a triple-zeta basis with diffuse functions (quadruple zeta for CCSD(T)), on ωB97X-D3(BJ) structures, with a shared spin–orbit shift and, unless the value is vertical, zero-point energy. A member may never have been made. Each ion has the lowest form that any start reached. Other isomers weren't searched for, and may lie lower. Thresholds of attachment aren't checked against measurements."], "members": [{"member": "e⁻ + Si(OMe)2 → Si(OMe)⁻ + OCH3", "ωB97M-V": 4.44, "PBE0-D3(BJ)": 3.97, "r²SCAN-D4": 3.89, "B2GP-PLYP-D3(BJ)": 4.39, "CCSD(T)": 4.37}, {"member": "e⁻ + Si(OH)2(OMe)2 → Si(OH)2(OMe)⁻ + OCH3", "ωB97M-V": 3.85, "PBE0-D3(BJ)": 3.76, "r²SCAN-D4": 3.79, "B2GP-PLYP-D3(BJ)": 4.03, "CCSD(T)": 4.02}], "agreement": {"margin": 0.05, "all methods": {"on_each_member's_sign": {"agree": 2, "disagree": 0}, "on_each_pair's_order": {"agree": 1, "disagree": 0}}, "PBE0-D3(BJ) against ωB97M-V": {"on_each_member's_sign": {"agree": 2, "disagree": 0}, "on_each_pair's_order": {"agree": 1, "disagree": 0}, "mean_difference": -0.28, "mean_absolute_difference_as_percent_of_the_mean_size": 6.8, "mean_absolute_difference_in_changes_between_members_as_percent_of_their_mean_size": 64.4}, "r²SCAN-D4 against ωB97M-V": {"on_each_member's_sign": {"agree": 2, "disagree": 0}, "on_each_pair's_order": {"agree": 1, "disagree": 0}, "mean_difference": -0.305, "mean_absolute_difference_as_percent_of_the_mean_size": 7.4, "mean_absolute_difference_in_changes_between_members_as_percent_of_their_mean_size": 83.1}, "B2GP-PLYP-D3(BJ) against ωB97M-V": {"on_each_member's_sign": {"agree": 2, "disagree": 0}, "on_each_pair's_order": {"agree": 1, "disagree": 0}, "mean_difference": 0.065, "mean_absolute_difference_as_percent_of_the_mean_size": 2.8, "mean_absolute_difference_in_changes_between_members_as_percent_of_their_mean_size": 39.0}, "CCSD(T) against ωB97M-V": {"on_each_member's_sign": {"agree": 2, "disagree": 0}, "on_each_pair's_order": {"agree": 1, "disagree": 0}, "mean_difference": 0.05, "mean_absolute_difference_as_percent_of_the_mean_size": 2.9, "mean_absolute_difference_in_changes_between_members_as_percent_of_their_mean_size": 40.7}}}]}